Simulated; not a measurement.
{"formula": "Ti3Al0.5Ge0.5C2", "space_group": "P6_3/mmc", "property": "random alloy", "of": {"alloy": "Ti3Al1-xGexC2", "x": 0.5}, "method": {"name": "r²SCAN on a special quasirandom cell of 96 atoms, at 0 K and without the entropy of mixing", "program": "The DFT code, and icet 4.0 for the arrangement", "known_error": "We have no test on such alloys, and in our tests on eight alloys of two metals, the mixing energy missed the measured or fitted one by 17 meV per atom on average, and by 48 in Cu–Au."}, "notes": ["In our tests two codes' mixing energies differed by up to 1.3 meV per atom, which here would be 0.03 eV in the interaction parameter.", "Neither end member was found to have moments, and the cell was calculated without spin.", "The distances are means over each shared site's 12 nearest atoms.", "Our list of phases has no other structure of this formula, so none was compared."], "structure": {"cell": {"a": 3.079, "c": 18.192}, "sites": [["Ti", "2a", 0, 0, 0], ["Ti", "4f", "1/3", "2/3", 0.13], [{"Al": 0.5, "Ge": 0.5}, "2b", 0, 0, 0.25], ["C", "4f", "1/3", "2/3", 0.5708]], "relaxed_in": "r²SCAN", "starting_structure": "one between the relaxed Ti3AlC2 and Ti3GeC2, both begun in the structure of Ti3AlC2, which is a calculated one from the Materials Project"}, "values": {"mixing_energy_meV_per_atom": -5.9, "interaction_parameter_eV_per_shared_site": -0.142, "formation_energy_eV_per_atom": -0.923, "density_g_per_cm3": 4.84, "volume_Å3_per_atom": 12.44, "volume_above_vegards_law_percent": -0.2, "mean_nearest_neighbour_distances_Å": {"Ti–Al": 2.82, "Ti–Ge": 2.81, "Al–Al": 3.02, "Al–Ge": 3.06, "Ge–Ge": 3.19}}, "ground_state": {"method": "r²SCAN", "program": "dft", "energy_above_hull_meV_per_atom": 0}, "notes_on_the_results": {"notes": ["The mixing energy takes the end members on the cell's own k-points, and would be −5.9 meV per atom with them on their usual meshes. In our tests on small cells of metals, the k-points left errors of up to 4 meV per atom in the mixing energy.", "The structure is the supercell's average, in Ti3AlC2's symmetry, and the atoms lie up to 0.16 Å from its sites. A learned potential took the relaxation's first steps, and DFT finished it.", "The formation energy is relative to ω-Ti (lower in r²SCAN than its usual form), fcc Al, diamond Ge and graphite."]}, "run_times": {"this_property": ["r²SCAN single point, 12 runs (12 atoms): from 9 s (288 k-points, light settings) to 21 s (576 k-points) on 4 vCPUs, summing to 2.9 min.", "r²SCAN single point (96 atoms, 72 k-points): 3.5 min on 16 vCPUs (AMD EPYC).", "r²SCAN relaxation, 3 runs: from 5 s (12 atoms, 288 k-points, 5 steps) to 5.0 min (96 atoms, 50 k-points, 4 steps) on 16 vCPUs (AMD EPYC), summing to 5.2 min.", "r²SCAN single point with band energies, 2 runs (12 atoms, 507 k-points, bands at 153 k-points): 7 to 8 s each on 16 vCPUs (AMD EPYC).", "The learned potential PET-MAD, first guess at the structure, which DFT may not use (12 atoms): 9 s on 4 vCPUs (AMD EPYC).", "The learned potential PET-MAD, relaxations of the shaken end members, with the choice of their supercell (96 atoms): 50 s on 4 vCPUs (AMD EPYC).", "icet and the learned potential PET-MAD, search for a special quasirandom structure, and its relaxation to start DFT from (96 atoms): 48 s on 4 vCPUs (AMD EPYC).", "Together these used 2.7 vCPU-hours.", "Its runs, timed or not, include those on its pure end members."]}}